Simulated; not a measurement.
{"formula": "Y3GeTe2", "space_group": "C2/m", "property": "electric field gradients and quadrupole couplings", "method": {"name": "r²SCAN+rVV10", "program": "dft", "known_error": "In our tests on 74 crystals, 83 quadrupole couplings of various elements lay typically 10% from the measured ones, and within 25% four times in five, though small ones can be far off."}, "notes": ["The gradients are for atoms at rest. Vzz is the tensor's principal value of largest size. A coupling is the size of eQVzz/h, for the isotope's tabulated quadrupole moment Q (Stone, IAEA, INDC(NDS)-0833, 2021). A site's number counts its element's sites in the structure's order.", "Spin–orbit coupling is left out, which can move the gradients at and beside Te. In our tests it moved some heavy elements' by next to nothing, and Bi's in Bi₂Se₃ by over half."], "caution": "Some of these results are doubtful; see the notes after them.", "values": {"sites": {"Y1": {"Vzz_1e21_V_per_m2": 2.9, "asymmetry": 0.32}, "Y2": {"Vzz_1e21_V_per_m2": 3.0, "asymmetry": 0.47}, "Ge": {"Vzz_1e21_V_per_m2": 0.35, "asymmetry": 0.16, "Vzz_axis": "along c", "isotope": "73Ge", "quadrupole_coupling_size_MHz": 1.64, "highest_NQR_line_MHz": 0.272}, "Te1": {"Vzz_1e21_V_per_m2": 1.2, "asymmetry": 0.61}, "Te2": {"Vzz_1e21_V_per_m2": -5.75, "asymmetry": 0.01}, "Te3": {"Vzz_1e21_V_per_m2": 2.88, "asymmetry": 0.14}}}, "structure": {"cell": {"a": 7.407, "b": 12.821, "c": 7.472, "beta": 109.29}, "sites": [["Y", "4i", 0.2793, 0, 0.7772], ["Y", "8j", 0.247, 0.3234, 0.7724], ["Ge", "4g", 0, 0.3322, 0], ["Te", "2a", 0, 0, 0], ["Te", "2d", 0, 0.5, 0.5], ["Te", "4h", 0, 0.16, 0.5]], "relaxed_in": "r²SCAN+rVV10", "starting_structure": "a guess, made by putting other elements into another crystal's structure, and relaxing or resizing it with learned potentials"}, "ground_state": {"method": "r²SCAN+rVV10", "program": "dft", "energy_above_hull_meV_per_atom": 0, "magnetic_order": "none"}, "notes_on_the_results": {"notes": ["At Ge, a coarser mesh of k-points changes the gradient by 20%.", "By Löwdin's projections, Ge's p orbital along the axis of Vzz holds 1.17 electrons, and the two across it 1.15 each on average. These counts move charge from anions to cations, so they compare only between sites with like neighbours, and to about 0.03 electron. In our tests an imbalance of under 0.2 electron followed the gradient poorly.", "At Y1, Y2, Te1, Te2 and Te3, a coarser mesh of k-points may change the gradient by up to a quarter, or by 0.04 × 10²¹ V/m² where it is small.", "The remaining notes are on the crystal's structure and ground state.", "Learned potentials relaxed some other structures of this formula and put them higher, and DFT didn't calculate them, so one may still be lower."]}, "run_times": {"this_property": ["r²SCAN+rVV10 single point with electric field gradients, 2 runs (12 atoms): 19 s (256 k-points) and 34 s (576 k-points) on 16 vCPUs (AMD EPYC).", "r²SCAN+rVV10 single point (12 atoms, 256 k-points): 25 s on 16 vCPUs (AMD EPYC).", "Together these used 21 vCPU-minutes."]}}